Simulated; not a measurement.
{"material": "amorphous As₁₁Te₅₉Se₃₀", "nominal_atomic_percent": {"As": 11.0, "Se": 30.0, "Te": 59.0}, "how_its_cells_were_made": "A learned potential (a NEP) cooled 6 melts of about 100 atoms (starting temperature 1200 K) at 0.7 K/ps, under 0.3 GPa, and another, PET-MAD, annealed them. VASP, in r²SCAN+rVV10 without spin, then relaxed each glass's atoms and volume at 0 K. The melts were cooled under a load, which was chosen to bring six trial glasses near their measured densities. So fast a quench leaves more disorder than a real glass has, and the composition may really crystallise or unmix.", "cell": "Number 2 of 6. One cell's values scatter about the glass's.", "atoms_in_the_cell": {"As": 12, "Se": 30, "Te": 59}, "structure": {"method": "A learned potential's quench, last relaxed in r²SCAN+rVV10 by our DFT code.", "cubic_cell_side_angstrom": 14.963, "positions_angstrom": {"As": [[6.21, 12.11, 2.51], [2.58, 11.08, 11.8], [0.38, 13.62, 11.28], [7.11, 0.67, 12.73], [6.19, 9.43, 6.02], [13.4, 9.22, 14.88], [6.06, 3.05, 6.66], [5.9, 0.62, 1.24], [11.69, 11.52, 12.83], [12.81, 6.41, 1.68], [11.91, 2.4, 1.91], [0.31, 2.99, 0.62]], "Se": [[12.27, 4.39, 0.46], [4.56, 13.88, 2.37], [2.88, 7.72, 4.77], [9.24, 2.46, 10.44], [8.84, 1.41, 4.75], [11.81, 7.69, 13.69], [7.03, 7.97, 7.8], [0.34, 7.79, 14.78], [0.26, 0.73, 10.09], [14.29, 12.21, 9.61], [3.5, 9.93, 8.08], [12.14, 13.73, 11.97], [4.97, 10.88, 11.63], [11.01, 6.65, 3.21], [2.73, 13.19, 10.68], [7.01, 8.58, 2.37], [13.92, 1.16, 1.34], [10.99, 10.47, 10.7], [6.34, 14.4, 10.74], [12.39, 3.2, 4.07], [4.53, 5.78, 14.63], [1.52, 0.99, 4.06], [4.63, 3.21, 10.72], [2.43, 5.03, 13.77], [5.39, 1.05, 7.76], [2.33, 1.76, 0.29], [13.94, 10.67, 13.03], [5.94, 2.88, 12.65], [8.8, 7.47, 11.04], [5.34, 14.65, 14.09]], "Te": [[5.23, 6.02, 4.05], [11.48, 14.93, 4.71], [0.91, 13.39, 0.43], [11.97, 2.14, 7.42], [4.91, 14.95, 5.44], [10.91, 0.31, 13.73], [1.72, 1.79, 12.01], [3.09, 2.54, 2.72], [12.39, 8.55, 4.35], [11.87, 12.59, 1.04], [2.93, 12.25, 7.11], [1.79, 8.26, 7.06], [10.52, 6.19, 7.24], [14.89, 8.75, 9.96], [6.2, 4.51, 8.99], [8.4, 14.56, 1.65], [13.41, 10.76, 6.64], [5.55, 8.47, 12.21], [13.99, 13.68, 5.65], [10.5, 10.26, 1.75], [6.58, 11.16, 0.05], [6.87, 4.24, 2.54], [9.65, 8.86, 14.42], [3.98, 6.31, 8.28], [12.96, 3.89, 9.35], [14.56, 3.25, 12.98], [14.3, 11.9, 2.18], [3.81, 3.92, 5.52], [9.44, 4.79, 13.78], [14.31, 6.47, 11.54], [13.22, 14.26, 8.31], [10.31, 12.37, 4.55], [2.14, 6.52, 11.68], [9.45, 3.73, 3.89], [7.24, 13.51, 5.46], [11.54, 2.18, 11.48], [4.38, 8.29, 14.79], [7.41, 5.54, 12.01], [0.13, 2.57, 5.5], [10.6, 11.31, 7.04], [7.9, 6.01, 6.36], [2.26, 11.72, 4.5], [9.21, 1.79, 7.86], [10.68, 5.89, 10.01], [2.15, 2.27, 7.46], [12.76, 8.37, 8.21], [8.62, 13.71, 9.91], [8.09, 6.45, 1.03], [8.66, 13.08, 14.28], [8.59, 11.12, 11.06], [8.33, 9.29, 4.43], [7.09, 11.53, 7.4], [13.94, 6.71, 5.82], [1.35, 7.91, 2.33], [14.93, 5.63, 3.25], [4.36, 10.31, 3.33], [2.85, 11.78, 14.4], [8.72, 2.38, 0.04], [2.05, 4.52, 9.21]]}}, "density": {"method": "The volume that VASP's r²SCAN+rVV10 gave after the learned potential's quench.", "known_error": "It was about 4% under the measured density in 32 chalcogenide glasses and films.", "g_per_cm3": 5.35}, "thermal_conductivity": {"method": "Calculated by the harmonic theory of Allen and Feldman, in r²SCAN+rVV10 without spin, by our plane-wave PAW DFT code. That relaxed the cell's atoms again at its volume, to 0.003 eV/Å, and found its force constants by perturbation theory, at 300 eV and Γ. They were interpolated to 4×4×4 wavevectors. The long-ranged forces of the Born charges are left out in this cell, where the filled and empty levels at that k-point, which may be a defect's, lie within 0.5 eV, and the levels there are smeared by 0.05 eV. A mode's diffusivity sums its couplings to the others by the heat flux, and we gave that sum's delta function a Gaussian's standard deviation of 0.28 meV, which is four spacings of the lower half of the modes. The modes have Bose–Einstein statistics, and the structure is frozen at every temperature. Anharmonicity, the long free paths of sound waves, any electrons' heat and a film's interfaces are left out.", "known_error": "It usually reads low, and it failed its check on changes. For about 35 chalcogenide glasses and films at room temperature, it gave a median of about 0.75 of the measured value, and 0.6 to 1.15 for eight in ten. Most bulk selenides read about 0.7, as did Ge₂Sb₂Te₅, the best-measured film, while one laboratory's films and two Te-rich glasses mostly read high. It followed the changes among bulk Ge–Ga–Se glasses, but among like tellurides it did worse than assuming none. Other temperatures are unchecked, and many such glasses soften or crystallise below 600 K.", "at_300_k_w_per_m_k": 0.141, "along_x_y_and_z_at_300_k_w_per_m_k": [0.128, 0.149, 0.145], "by_temperature_w_per_m_k": {"100 K": 0.133, "150 K": 0.138, "200 K": 0.139, "250 K": 0.14, "300 K": 0.141, "400 K": 0.141, "500 K": 0.141, "600 K": 0.141}}, "run_times": ["r²SCAN+rVV10 relaxation, perturbation theory and Allen–Feldman sums in our DFT code (101 atoms): 3,945 s on 16 vCPUs (AMD EPYC)."]}